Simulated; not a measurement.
{"formula": "Ta2CSe2", "space_group": "P-3m1", "property": "electric field gradients and quadrupole couplings", "method": {"name": "r²SCAN+rVV10", "program": "dft", "known_error": "In our tests on 74 crystals, 83 quadrupole couplings of various elements lay typically 10% from the measured ones, and within 25% four times in five, though small ones can be far off."}, "notes": ["The gradients are for atoms at rest. Vzz is the tensor's principal value of largest size. A coupling is the size of eQVzz/h, for the isotope's tabulated quadrupole moment Q (Stone, IAEA, INDC(NDS)-0833, 2021).", "Spin–orbit coupling is left out, which can move the gradients at and beside Ta. In our tests it moved some heavy elements' by next to nothing, and Bi's in Bi₂Se₃ by over half."], "caution": "Some of these results are doubtful; see the notes after them.", "values": {"sites": {"Ta": {"Vzz_1e21_V_per_m2": -7.66, "asymmetry": 0.0, "Vzz_axis": "along c", "isotope": "181Ta", "quadrupole_coupling_size_MHz": 587, "highest_NQR_line_MHz": 126}, "C": {"Vzz_1e21_V_per_m2": 0.05, "asymmetry": 0.0}, "Se": {"Vzz_1e21_V_per_m2": -5.42, "asymmetry": 0.0}}}, "structure": {"cell": {"a": 3.32, "c": 9.048}, "sites": [["Ta", "2d", "1/3", "2/3", 0.1269], ["C", "1a", 0, 0, 0], ["Se", "2d", "1/3", "2/3", 0.6772]], "relaxed_in": "r²SCAN+rVV10", "starting_structure": "a calculated one from the Open Quantum Materials Database"}, "ground_state": {"method": "r²SCAN+rVV10", "program": "dft", "energy_above_hull_meV_per_atom": 0, "magnetic_order": "none"}, "notes_on_the_results": {"notes": ["By Löwdin's projections, Ta's d orbitals hold 3.86 electrons, and dxy + dx²−y² − (dxz + dyz)/2 − dz² is −0.05, with z along the axis of Vzz. These counts move charge from anions to cations, so they compare only between sites with like neighbours, and to about 0.03 electron. A positive imbalance makes Vzz more positive, but uneven p orbitals, which aren't counted, often outweigh it.", "At C and Se, a coarser mesh of k-points may change the gradient by up to a quarter, or by 0.04 × 10²¹ V/m² where it is small."]}, "run_times": {"this_property": ["r²SCAN+rVV10 single point with electric field gradients (5 atoms, 5,292 k-points): 11 s on 16 vCPUs (AMD EPYC).", "r²SCAN+rVV10 single point with electric field gradients (5 atoms, 2,541 k-points): 20 s on 4 vCPUs (AMD EPYC).", "r²SCAN+rVV10 single point (5 atoms, 1,125 k-points): 15 s on 4 vCPUs (AMD EPYC).", "Together these used 5.3 vCPU-minutes."]}}